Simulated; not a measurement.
{"series": "Capture at the (-1/-2) level of F_O in α-Al₂O₃, alone and with a neighbouring defect", "what_changes": "the neighbour", "about": "These values are gathered from the members' own records, and the series may have further members that aren't given here. A pair of members is compared in the methods that have both. The methods disagree on it if two put it in opposite orders, each by more than any stated margin, and it's otherwise too close to tell if one is within that margin. Signs are counted likewise. A percentage is null where the mean size is within the margin. Agreement between methods doesn't show that they're right.", "quantities": [{"quantity": "the level above the valence band, in eV", "methods_and_checks": ["DFT, in supercells of 120 to 224 sites, with the screened hybrid HSE06, r²SCAN with 1/ε∞ of exact exchange (DD-r²SCAN), the middle-range hybrid HISS and plain r²SCAN. Each has its own band edges and its own curves, along the line between the two charges' minima. A small v is a vacancy. HSE06's levels passed their lab check, missing 55 measured ones, mostly in Si, Ge and GaN, by 0.13 eV on average (10% of the gap), while HISS's and r²SCAN's failed it. HSE06's differences within a host missed by 0.14 eV, nearly their own mean size, its only three in oxides were about 0.4 eV too shallow, and no gate oxide or silicon nitride was checked."], "members": [{"member": "F_O–v_O", "note": "Its own record has further notes. The search for starts, in HSE06 or r²SCAN, met a state well under its own lowest F_O–v_O(-2), at this charge or another, in which the host had rearranged further or another defect had formed. That state wasn't taken as a start.", "HSE06": 7.92, "DD-r²SCAN": 9.04, "HISS": 8.69, "r²SCAN": 7.13}, {"member": "F_O–H_i", "note": "-1 is never the stable charge. Its own record has further notes. In F_O–H_i(-2), F has left its site.", "HSE06": 7.12, "DD-r²SCAN": 8.35, "HISS": 7.88, "r²SCAN": 6.45}, {"member": "F_O–Mg_Al", "note": "-1 is never the stable charge. Its own record has further notes. In F_O–Mg_Al(-2), F has left its site.", "HSE06": 7.39, "DD-r²SCAN": 8.71, "HISS": 8.21, "r²SCAN": 6.69}, {"member": "Cl_O–F_O", "note": "-1 is never the stable charge. Its own record has further notes. In Cl_O–F_O(-1), F has left its site. In Cl_O–F_O(-2), F has left its site.", "HSE06": 7.37, "DD-r²SCAN": 8.61, "HISS": 8.13, "r²SCAN": 6.71}, {"member": "Ca_Al–F_O", "note": "-1 is never the stable charge. Its own record has further notes. In Ca_Al–F_O(-2), F has left its site.", "HSE06": 7.15, "DD-r²SCAN": 8.45, "HISS": 7.97, "r²SCAN": 6.45}, {"member": "F_O–Zn_Al", "note": "-1 is never the stable charge. Its own record has further notes. In F_O–Zn_Al(-2), F has left its site.", "HSE06": 6.55, "DD-r²SCAN": 7.85, "HISS": 7.33, "r²SCAN": 5.77}, {"member": "F_O–Ge_Al", "note": "-1 is never the stable charge. -2 is never the stable charge. Its own record has further notes. In F_O–Ge_Al(-2), F has left its site.", "HSE06": 7.19, "DD-r²SCAN": 8.49, "HISS": 8.01, "r²SCAN": 6.48}, {"member": "F_O–Y_Al", "note": "Its own record has further notes. In F_O–Y_Al(-1), F has left its site. In F_O–Y_Al(-2), F has left its site.", "HSE06": 7.5, "DD-r²SCAN": 8.62, "HISS": 8.27, "r²SCAN": 6.65}, {"member": "F_O–Zr_Al", "note": "Its own record has further notes. In F_O–Zr_Al(-1), F has left its site. In F_O–Zr_Al(-2), F has left its site.", "HSE06": 7.06, "DD-r²SCAN": 8.32, "HISS": 7.84, "r²SCAN": 6.33}, {"member": "F_O–La_Al", "note": "Its own record has further notes. In F_O–La_Al(-1), F has left its site. In F_O–La_Al(-2), F has left its site.", "HSE06": 7.42, "DD-r²SCAN": 8.48, "HISS": 8.13, "r²SCAN": 6.57}, {"member": "F_O–Hf_Al", "note": "Its own record has further notes. In F_O–Hf_Al(-1), F has left its site. In F_O–Hf_Al(-2), F has left its site.", "HSE06": 7.19, "DD-r²SCAN": 8.43, "HISS": 7.95, "r²SCAN": 6.46}], "agreement": {"margin": 0.03, "all methods": {"on_each_member's_sign": {"agree": 11, "disagree": 0}, "on_each_pair's_order": {"agree": 41, "disagree": 3, "too_close_to_tell": 11}}, "DD-r²SCAN against HSE06": {"on_each_member's_sign": {"agree": 11, "disagree": 0}, "on_each_pair's_order": {"agree": 44, "disagree": 2, "too_close_to_tell": 9}, "mean_difference": 1.23, "mean_absolute_difference_as_percent_of_the_mean_size": 16.9, "mean_absolute_difference_in_changes_between_members_as_percent_of_their_mean_size": 26.7}, "HISS against HSE06": {"on_each_member's_sign": {"agree": 11, "disagree": 0}, "on_each_pair's_order": {"agree": 49, "disagree": 0, "too_close_to_tell": 6}, "mean_difference": 0.777, "mean_absolute_difference_as_percent_of_the_mean_size": 10.7, "mean_absolute_difference_in_changes_between_members_as_percent_of_their_mean_size": 10.0}, "r²SCAN against HSE06": {"on_each_member's_sign": {"agree": 11, "disagree": 0}, "on_each_pair's_order": {"agree": 44, "disagree": 3, "too_close_to_tell": 8}, "mean_difference": -0.743, "mean_absolute_difference_as_percent_of_the_mean_size": 10.2, "mean_absolute_difference_in_changes_between_members_as_percent_of_their_mean_size": 20.8}}}, {"quantity": "the mean of the two charges' relaxation energies, in eV", "methods_and_checks": ["DFT, in supercells of 120 to 224 sites, with the screened hybrid HSE06, r²SCAN with 1/ε∞ of exact exchange (DD-r²SCAN), the middle-range hybrid HISS and plain r²SCAN. Each has its own band edges and its own curves, along the line between the two charges' minima. A small v is a vacancy. These missed their lab check: 20 in HSE06, mostly in GaN, were too large by 0.17 eV on average (53% of their mean), as an offset and not a factor, though changes within a host were good to 28%."], "members": [{"member": "F_O–v_O", "note": "Its own record has further notes. HSE06's and r²SCAN's rest on an extended curve.", "HSE06": 1.37, "DD-r²SCAN": 1.51, "HISS": 1.52, "r²SCAN": 1.38}, {"member": "F_O–H_i", "note": "-1 is never the stable charge. Its own record has further notes. In F_O–H_i(-2), F has left its site. r²SCAN's rests on an extended curve.", "HSE06": 2.06, "DD-r²SCAN": 2.24, "HISS": 2.29, "r²SCAN": 2.04}, {"member": "F_O–Mg_Al", "note": "-1 is never the stable charge. Its own record has further notes. In F_O–Mg_Al(-2), F has left its site. HSE06's and r²SCAN's rest on an extended curve.", "HSE06": 2.07, "DD-r²SCAN": 2.2, "HISS": 2.28, "r²SCAN": 2.01}, {"member": "Cl_O–F_O", "note": "-1 is never the stable charge. Its own record has further notes. In Cl_O–F_O(-1), F has left its site. In Cl_O–F_O(-2), F has left its site.", "HSE06": 1.39, "DD-r²SCAN": 1.48, "HISS": 1.49, "r²SCAN": 1.36}, {"member": "Ca_Al–F_O", "note": "-1 is never the stable charge. Its own record has further notes. In Ca_Al–F_O(-2), F has left its site. r²SCAN's rests on an extended curve.", "HSE06": 2.04, "DD-r²SCAN": 2.2, "HISS": 2.24, "r²SCAN": 2.0}, {"member": "F_O–Zn_Al", "note": "-1 is never the stable charge. Its own record has further notes. In F_O–Zn_Al(-2), F has left its site. r²SCAN's rests on an extended curve.", "HSE06": 2.24, "DD-r²SCAN": 2.36, "HISS": 2.42, "r²SCAN": 2.23}, {"member": "F_O–Ge_Al", "note": "-1 is never the stable charge. -2 is never the stable charge. Its own record has further notes. In F_O–Ge_Al(-2), F has left its site.", "HSE06": 1.82, "DD-r²SCAN": 1.95, "HISS": 1.98, "r²SCAN": 1.75}, {"member": "F_O–Y_Al", "note": "Its own record has further notes. In F_O–Y_Al(-1), F has left its site. In F_O–Y_Al(-2), F has left its site. HSE06's and r²SCAN's rest on an extended curve.", "HSE06": 1.55, "DD-r²SCAN": 1.66, "HISS": 1.65, "r²SCAN": 1.52}, {"member": "F_O–Zr_Al", "note": "Its own record has further notes. In F_O–Zr_Al(-1), F has left its site. In F_O–Zr_Al(-2), F has left its site.", "HSE06": 1.35, "DD-r²SCAN": 1.48, "HISS": 1.49, "r²SCAN": 1.26}, {"member": "F_O–La_Al", "note": "Its own record has further notes. In F_O–La_Al(-1), F has left its site. In F_O–La_Al(-2), F has left its site.", "HSE06": 1.36, "DD-r²SCAN": 1.46, "HISS": 1.45, "r²SCAN": 1.32}, {"member": "F_O–Hf_Al", "note": "Its own record has further notes. In F_O–Hf_Al(-1), F has left its site. In F_O–Hf_Al(-2), F has left its site.", "HSE06": 1.27, "DD-r²SCAN": 1.4, "HISS": 1.39, "r²SCAN": 1.23}], "agreement": {"margin": 0.03, "all methods": {"on_each_member's_sign": {"agree": 11, "disagree": 0}, "on_each_pair's_order": {"agree": 45, "disagree": 1, "too_close_to_tell": 9}}, "DD-r²SCAN against HSE06": {"on_each_member's_sign": {"agree": 11, "disagree": 0}, "on_each_pair's_order": {"agree": 46, "disagree": 0, "too_close_to_tell": 9}, "mean_difference": 0.129, "mean_absolute_difference_as_percent_of_the_mean_size": 7.7, "mean_absolute_difference_in_changes_between_members_as_percent_of_their_mean_size": 6.9}, "HISS against HSE06": {"on_each_member's_sign": {"agree": 11, "disagree": 0}, "on_each_pair's_order": {"agree": 46, "disagree": 0, "too_close_to_tell": 9}, "mean_difference": 0.153, "mean_absolute_difference_as_percent_of_the_mean_size": 9.1, "mean_absolute_difference_in_changes_between_members_as_percent_of_their_mean_size": 13.6}, "r²SCAN against HSE06": {"on_each_member's_sign": {"agree": 11, "disagree": 0}, "on_each_pair's_order": {"agree": 46, "disagree": 0, "too_close_to_tell": 9}, "mean_difference": -0.0382, "mean_absolute_difference_as_percent_of_the_mean_size": 2.4, "mean_absolute_difference_in_changes_between_members_as_percent_of_their_mean_size": 7.7}}}, {"quantity": "the classical barrier to capturing an electron, in eV, where the level is in the gap and the curves give one under 2.5", "methods_and_checks": ["DFT, in supercells of 120 to 224 sites, with the screened hybrid HSE06, r²SCAN with 1/ε∞ of exact exchange (DD-r²SCAN), the middle-range hybrid HISS and plain r²SCAN. Each has its own band edges and its own curves, along the line between the two charges' minima. A small v is a vacancy. These missed their lab check: half of 16 in HSE06 were 0.12 to 2.3 eV where the measured activation energy is under 0.09, so a high one doesn't show that the real capture is slow."], "members": [{"member": "F_O–v_O", "note": "Its own record has further notes. r²SCAN's rests on an extended curve.", "DD-r²SCAN": 0.03}, {"member": "F_O–H_i", "note": "-1 is never the stable charge. Its own record has further notes. In F_O–H_i(-2), F has left its site.", "DD-r²SCAN": 0.03, "HISS": 0.07}, {"member": "F_O–Mg_Al", "note": "-1 is never the stable charge. Its own record has further notes. In F_O–Mg_Al(-2), F has left its site.", "DD-r²SCAN": 0.05}, {"member": "Cl_O–F_O", "note": "-1 is never the stable charge. Its own record has further notes. In Cl_O–F_O(-1), F has left its site. In Cl_O–F_O(-2), F has left its site.", "HSE06": 0.08, "DD-r²SCAN": 0.0, "HISS": 0.0}, {"member": "Ca_Al–F_O", "note": "-1 is never the stable charge. Its own record has further notes. In Ca_Al–F_O(-2), F has left its site.", "DD-r²SCAN": 0.01, "HISS": 0.06}, {"member": "F_O–Zn_Al", "note": "-1 is never the stable charge. Its own record has further notes. In F_O–Zn_Al(-2), F has left its site.", "HSE06": 0.06, "DD-r²SCAN": 0.0, "HISS": 0.01, "r²SCAN": 0.09}, {"member": "F_O–Ge_Al", "note": "-1 is never the stable charge. -2 is never the stable charge. Its own record has further notes. In F_O–Ge_Al(-2), F has left its site.", "DD-r²SCAN": 0.06}, {"member": "F_O–Y_Al", "note": "Its own record has further notes. In F_O–Y_Al(-1), F has left its site. In F_O–Y_Al(-2), F has left its site.", "DD-r²SCAN": 0.01, "HISS": 0.06}, {"member": "F_O–Zr_Al", "note": "Its own record has further notes. In F_O–Zr_Al(-1), F has left its site. In F_O–Zr_Al(-2), F has left its site.", "HSE06": 0.03, "DD-r²SCAN": 0.01, "HISS": 0.0, "r²SCAN": 0.05}, {"member": "F_O–La_Al", "note": "Its own record has further notes. In F_O–La_Al(-1), F has left its site. In F_O–La_Al(-2), F has left its site.", "HSE06": 0.09, "DD-r²SCAN": 0.0, "HISS": 0.01}, {"member": "F_O–Hf_Al", "note": "Its own record has further notes. In F_O–Hf_Al(-1), F has left its site. In F_O–Hf_Al(-2), F has left its site.", "HSE06": 0.03, "DD-r²SCAN": 0.01, "HISS": 0.0, "r²SCAN": 0.06}]}]}